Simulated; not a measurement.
{"formula": "CaTi2F10", "space_group": "C2", "property": "infrared spectrum", "method": {"name": "r²SCAN, from the harmonic vibrations at Γ and the Born charges", "program": "dft", "known_error": "In our tests of r²SCAN on 200 measured infrared and Raman lines of 41 crystals, half of the frequencies were within 1.6% and nine in ten within 7%, soft ones worst, but no intensity was compared with a measurement."}, "notes": ["By symmetry, the optical modes are 17A + 19B, seen in both Raman and infrared spectra.", "Only a few kinds of bond are examined in naming a mode's motion, so it may also stretch others.", "The lines are at their harmonic, transverse frequencies, and a negative one is imaginary. Stability away from Γ wasn't calculated. Intensities are areas, averaged over directions and for a mole of the formula as it's written. A relative one has the largest as 100. Brackets give the direction of the field that is absorbed. Only the main shares of the kinetic energy are given.", "The remaining notes are on the crystal's structure and ground state.", "The gap of a halide in r²SCAN is typically 25 to 35% too narrow, by our tests."], "caution": "Some of these results are doubtful; see the notes after them.", "values": {"infrared_active_lines": 36, "strongest_line_cm-1": 596, "its_intensity_km_per_mol": 1187, "total_intensity_km_per_mol": 5953, "highest_polar_longitudinal_frequency_cm-1": 797, "lines": [{"frequency_cm-1": -7, "symmetry": "B (⊥ b)", "relative_intensity": 0, "raman_active": true, "kinetic_energy": "F 100%"}, {"frequency_cm-1": 25, "symmetry": "B (⊥ b)", "relative_intensity": 2, "raman_active": true, "kinetic_energy": "F 98%"}, {"frequency_cm-1": 50, "symmetry": "A (∥ b)", "relative_intensity": 0, "raman_active": true, "kinetic_energy": "F 100%"}, {"frequency_cm-1": 93, "symmetry": "B (⊥ b)", "relative_intensity": 14, "raman_active": true, "kinetic_energy": "F 90%"}, {"frequency_cm-1": 106, "symmetry": "B (⊥ b)", "relative_intensity": 1, "raman_active": true, "kinetic_energy": "F 80%, Ti 20%"}, {"frequency_cm-1": 108, "symmetry": "A (∥ b)", "relative_intensity": 2, "raman_active": true, "kinetic_energy": "F 84%"}, {"frequency_cm-1": 109, "symmetry": "A (∥ b)", "relative_intensity": 0, "raman_active": true, "kinetic_energy": "F 87%"}, {"frequency_cm-1": 128, "symmetry": "A (∥ b)", "relative_intensity": 0, "raman_active": true, "kinetic_energy": "F 94%"}, {"frequency_cm-1": 144, "symmetry": "B (⊥ b)", "relative_intensity": 47, "raman_active": true, "kinetic_energy": "Ti 57%, F 31%"}, {"frequency_cm-1": 148, "symmetry": "A (∥ b)", "relative_intensity": 4, "raman_active": true, "kinetic_energy": "F 96%"}, {"frequency_cm-1": 165, "symmetry": "B (⊥ b)", "relative_intensity": 2, "raman_active": true, "kinetic_energy": "F 95%"}, {"frequency_cm-1": 177, "symmetry": "A (∥ b)", "relative_intensity": 3, "raman_active": true, "kinetic_energy": "F 88%"}, {"frequency_cm-1": 193, "symmetry": "A (∥ b)", "relative_intensity": 21, "raman_active": true, "kinetic_energy": "F 59%, Ca 38%"}, {"frequency_cm-1": 201, "symmetry": "B (⊥ b)", "relative_intensity": 1, "raman_active": true, "kinetic_energy": "F 80%, Ca 16%"}, {"frequency_cm-1": 232, "symmetry": "A (∥ b)", "relative_intensity": 0, "raman_active": true, "kinetic_energy": "F 89%"}, {"frequency_cm-1": 233, "symmetry": "B (⊥ b)", "relative_intensity": 19, "raman_active": true, "kinetic_energy": "Ca 54%, F 41%"}, {"frequency_cm-1": 257, "symmetry": "B (⊥ b)", "relative_intensity": 3, "raman_active": true, "kinetic_energy": "F 65%, Ti 28%"}, {"frequency_cm-1": 260, "symmetry": "A (∥ b)", "relative_intensity": 0, "raman_active": true, "kinetic_energy": "F 70%, Ti 29%"}, {"frequency_cm-1": 272, "symmetry": "B (⊥ b)", "relative_intensity": 15, "raman_active": true, "kinetic_energy": "F 75%, Ca 23%"}, {"frequency_cm-1": 274, "symmetry": "A (∥ b)", "relative_intensity": 0, "raman_active": true, "kinetic_energy": "F 98%"}, {"frequency_cm-1": 283, "symmetry": "B (⊥ b)", "relative_intensity": 6, "raman_active": true, "kinetic_energy": "F 92%"}, {"frequency_cm-1": 291, "symmetry": "B (⊥ b)", "relative_intensity": 16, "raman_active": true, "kinetic_energy": "F 80%, Ca 19%"}, {"frequency_cm-1": 306, "symmetry": "A (∥ b)", "relative_intensity": 6, "raman_active": true, "kinetic_energy": "F 62%, Ca 24%"}, {"frequency_cm-1": 313, "symmetry": "B (⊥ b)", "relative_intensity": 0, "raman_active": true, "kinetic_energy": "F 50%, Ca 26%, Ti 24%"}, {"frequency_cm-1": 342, "symmetry": "A (∥ b)", "relative_intensity": 2, "raman_active": true, "kinetic_energy": "F 89%"}, {"frequency_cm-1": 424, "symmetry": "A (∥ b)", "relative_intensity": 2, "raman_active": true, "kinetic_energy": "Ti 75%, F 25%", "motion": "stretches Ti–F"}, {"frequency_cm-1": 445, "symmetry": "B (⊥ b)", "relative_intensity": 45, "raman_active": true, "kinetic_energy": "F 97%", "motion": "stretches Ti–F"}, {"frequency_cm-1": 484, "symmetry": "B (⊥ b)", "relative_intensity": 37, "raman_active": true, "kinetic_energy": "F 95%", "motion": "stretches Ti–F"}, {"frequency_cm-1": 500, "symmetry": "A (∥ b)", "relative_intensity": 0, "raman_active": true, "kinetic_energy": "F 87%", "motion": "stretches Ti–F"}, {"frequency_cm-1": 516, "symmetry": "B (⊥ b)", "relative_intensity": 41, "raman_active": true, "kinetic_energy": "F 95%", "motion": "stretches Ti–F"}, {"frequency_cm-1": 589, "symmetry": "B (⊥ b)", "relative_intensity": 3, "raman_active": true, "kinetic_energy": "F 56%, Ti 44%", "motion": "stretches Ti–F"}, {"frequency_cm-1": 596, "symmetry": "A (∥ b)", "relative_intensity": 100, "raman_active": true, "kinetic_energy": "F 56%, Ti 43%", "motion": "stretches Ti–F"}, {"frequency_cm-1": 629, "symmetry": "A (∥ b)", "relative_intensity": 16, "raman_active": true, "kinetic_energy": "F 89%", "motion": "stretches Ti–F"}, {"frequency_cm-1": 635, "symmetry": "B (⊥ b)", "relative_intensity": 41, "raman_active": true, "kinetic_energy": "F 88%", "motion": "stretches Ti–F"}, {"frequency_cm-1": 716, "symmetry": "B (⊥ b)", "relative_intensity": 51, "raman_active": true, "kinetic_energy": "F 75%, Ti 25%", "motion": "stretches Ti–F"}, {"frequency_cm-1": 720, "symmetry": "A (∥ b)", "relative_intensity": 0, "raman_active": true, "kinetic_energy": "F 68%, Ti 32%", "motion": "stretches Ti–F"}]}, "structure": {"cell": {"a": 9.067, "b": 6.547, "c": 7.738, "beta": 117.09}, "sites": [["Ca", "2a", 0, 0, 0], ["Ti", "4c", 0.0096, 0.4609, 0.258], ["F", "2a", 0, 0.3993, 0], ["F", "2b", 0, 0.5029, 0.5], ["F", "4c", 0.0189, 0.7309, 0.1954], ["F", "4c", 0.0181, 0.181, 0.7515], ["F", "4c", 0.2275, 0.44, 0.3844], ["F", "4c", 0.2238, 0.4902, 0.862]], "relaxed_in": "r²SCAN", "starting_structure": "a calculated one from the Materials Project"}, "ground_state": {"method": "r²SCAN", "program": "dft", "energy_above_hull_meV_per_atom": 38, "magnetic_order": "none"}, "notes_on_the_results": {"notes": ["The Born charges, as means over directions and each element's atoms, are 2.64 for Ca, 4.39 for Ti and −1.14 for F. A line's dipole needn't follow from the mean Born charges, since their principal values run from −3.26 to −0.43 for F.", "The lowest vibration at Γ, at 7i cm⁻¹, is too near zero to tell whether the crystal would distort.", "The remaining notes are on the crystal's structure and ground state.", "The crystal lies 38 meV per atom above another structure of this formula, one from our own calculations in space group Pban."]}, "run_times": {"this_property": ["r²SCAN DFPT Γ-point phonons, permittivity and Born charges with their ground state (13 atoms, 48 k-points, further k-points of its own for the field's response): 32 s on 16 vCPUs (Intel Xeon)."]}}